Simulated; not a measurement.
{"formula": "BaSrCaMoO6", "space_group": "F-43m", "property": "phonon spectrum", "method": {"name": "harmonic phonons by finite displacements in r²SCAN", "program": "Our DFT code for the forces and phonopy 4.13 for the interpolation, with our own scripts for the force constants and sums", "known_error": "In our tests of r²SCAN, 11 of 136 crystals with a measured structure had an imaginary mode, and in 7 crystals whose lowest mode was at 20i to 73i cm⁻¹, VASP's lay within 9 cm⁻¹ of it."}, "notes": ["The force constants are from frozen waves at 3 distinct wavevectors, on a superlattice that is at least 11 Å across.", "The LO–TO splitting is from Born charges and ε∞ found by perturbation theory in our DFT code with r²SCAN.", "The zone's boundary is listed only where a wave doubles the cell.", "The dispersion's lines are in the reciprocal axes of the conventional cell, and run from Γ up to the wave that doubles the primitive cell. A point with * is interpolated, which is least sure for the lowest branches, and can make a real mode imaginary. At ζ = 0 the longitudinal modes have their shift for that direction.", "A negative frequency is an imaginary one.", "The remaining notes are on the crystal's structure and ground state.", "The gap in r²SCAN is typically 20 to 30% too narrow, by our tests."], "caution": "Some of these results are doubtful; see the notes after them.", "structure": {"cell": {"a": 8.322}, "sites": [["Ba", "4a", 0, 0, 0], ["Sr", "4b", 0.5, 0.5, 0.5], ["Ca", "4c", 0.25, 0.25, 0.25], ["Mo", "4d", 0.75, 0.75, 0.75], ["O", "24g", 0.5201, 0.25, 0.25]], "relaxed_in": "r²SCAN", "starting_structure": "a calculated one from the Materials Project"}, "values": {"has_imaginary_modes": true, "most_imaginary_frequency_cm-1": -153, "most_imaginary_at": "Γ", "highest_frequency_cm-1": 833, "optical_frequencies_at_gamma_cm-1": [-153, -153, -153, -19, -19, -19, 104, 104, 104, 149, 149, 149, 247, 247, 247, 343, 343, 343, 402, 402, 402, 577, 577, 601, 601, 601, 833], "frequencies_at_zone_boundary_cm-1": {"X": [-137, -56, -56, 60, 70, 70, 79, 79, 131, 131, 132, 138, 188, 188, 197, 250, 250, 262, 364, 364, 379, 379, 421, 440, 584, 595, 595, 616, 720, 822], "L": [-116, -81, -81, 24, 24, 55, 79, 79, 101, 117, 117, 128, 183, 215, 215, 287, 287, 293, 319, 319, 382, 382, 396, 432, 581, 581, 601, 601, 773, 827]}, "dispersion_cm-1": {"(ζ, 0, 0)": {"ζ = 0": [-153, -153, -153, -19, -19, 0, 0, 0, 80, 104, 104, 137, 149, 149, 149, 247, 247, 333, 343, 343, 385, 402, 402, 408, 577, 577, 601, 601, 760, 833], "ζ = 1/2*": [-145, -98, -98, -28, -28, 66, 66, 72, 103, 103, 106, 170, 174, 175, 175, 252, 252, 280, 346, 346, 396, 396, 400, 422, 582, 591, 600, 600, 751, 829], "ζ = 1": [-137, -56, -56, 60, 70, 70, 79, 79, 131, 131, 132, 138, 188, 188, 197, 250, 250, 262, 364, 364, 379, 379, 421, 440, 584, 595, 595, 616, 720, 822]}, "(ζ, ζ, 0)": {"ζ = 0": [-153, -153, -153, -19, -19, 0, 0, 0, 80, 104, 104, 137, 149, 149, 149, 247, 247, 333, 343, 343, 385, 402, 402, 408, 577, 577, 601, 601, 760, 833], "ζ = 1/2*": [-118, -81, -76, 21, 30, 64, 79, 81, 105, 116, 118, 159, 167, 193, 214, 259, 284, 293, 314, 345, 371, 386, 412, 431, 579, 587, 600, 604, 759, 826], "ζ = 1": [-137, -56, -56, 60, 70, 70, 79, 79, 131, 131, 132, 138, 188, 188, 197, 250, 250, 262, 364, 364, 379, 379, 421, 440, 584, 595, 595, 616, 720, 822]}, "(ζ, ζ, ζ)": {"ζ = 0": [-153, -153, -153, -19, -19, 0, 0, 0, 80, 104, 104, 137, 149, 149, 149, 247, 247, 333, 343, 343, 385, 402, 402, 408, 577, 577, 601, 601, 760, 833], "ζ = 1/4*": [-137, -121, -121, -20, -20, 61, 64, 64, 99, 108, 108, 140, 143, 183, 183, 266, 266, 315, 329, 329, 391, 396, 396, 421, 582, 582, 599, 599, 766, 831], "ζ = 1/2": [-116, -81, -81, 24, 24, 55, 79, 79, 101, 117, 117, 128, 183, 215, 215, 287, 287, 293, 319, 319, 382, 382, 396, 432, 581, 581, 601, 601, 773, 827]}}, "density_of_states": {"bin_width_cm-1": 50, "percent_of_modes": [4, 11, 12, 8, 4, 9, 6, 8, 6, 0, 0, 8, 5, 0, 1, 2, 3], "percent_imaginary": 11.3}, "mean_frequency_cm-1": null, "zero_point_energy_meV_per_atom": null, "vibrational_entropy_J_per_K_mol_atoms": null, "isochoric_heat_capacity_J_per_K_mol_atoms": null}, "ground_state": {"method": "r²SCAN", "program": "our DFT code", "energy_above_hull_meV_per_atom": 37, "magnetic_order": "none"}, "notes_on_the_results": {"notes": ["There are imaginary modes at 3 of the 3 wavevectors that were calculated. The lowest calculated mode is 153i cm⁻¹ at Γ. It has 100% of its kinetic energy on O. O moves furthest. So the crystal would distort at 0 K, unless zero-point motion prevents it. Heat can make such a structure stable, which harmonic phonons can't show.", "The optical frequencies at Γ are without the shift of the longitudinal modes, which takes none above the highest.", "The sums over the modes don't count as values, since they need every mode to be real. With every imaginary mode, which is 11.3% of all, taken as a real one of the same size, the sums over the zone give a mean frequency of 289 cm⁻¹, a zero-point energy of 53.8 meV per atom, and at 298 K an entropy of 28.1 and a heat capacity of 20.4 J/(K·mol of atoms). The lowest gap in the spectrum runs from 215 to 247 cm⁻¹."]}, "run_times": {"this_property": ["Our DFT code, r²SCAN single point, 7 runs (10 atoms, 6×6×6 k-mesh): 10 to 29 s each on 4 vCPUs (AMD EPYC), summing to 2.7 min.", "Our DFT code, r²SCAN single point, 13 runs (20 atoms, 108 k-points): 14 to 19 s each on 16 vCPUs (AMD EPYC), summing to 3.5 min.", "Our DFT code, r²SCAN DFPT permittivity and Born charges with their ground state (10 atoms, 5×5×5 k-mesh, further k-points of its own for the field's response): 18 s on 4 vCPUs (AMD EPYC).", "phonopy, phonon spectrum and thermal properties from given force constants (10 atoms): 2 s on 4 vCPUs (Intel Xeon).", "phonopy, phonon density of states from given force constants (10 atoms): 2 s on 4 vCPUs (Intel Xeon).", "phonopy, phonon dispersion from given force constants (10 atoms): 1 s on 4 vCPUs (Intel Xeon).", "Together these used 68 vCPU-minutes."]}}